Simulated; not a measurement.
{"formula": "BaC2O2N2", "space_group": "R-3c", "property": "orbital make-up of the electronic states", "method": {"name": "r²SCAN, with Löwdin's projections of the states", "program": "our DFT code", "known_error": "In our tests on 61 crystals, our DFT code and VASP agreed within 0.05 eV on a centre and 1 point on a share nine times in ten, but another choice of orbitals often changes a share by 10 to 60% of itself, and typically moves a centre by 0.1 eV, or by 0.3 for an early metal's d and 0.7 for a metal's p."}, "notes": ["Our DFT code projects the states on free atoms' orbitals, made orthogonal by Löwdin's method, and our own script averages over energy, so counts and shares are approximate.", "A shell's centre is the mean energy of the middle 80% of its filled states, over all its element's atoms, and its marks are the means around their 10% and 90% points. Its count includes its share of the bonds, so a formally empty shell has one too.", "What a shell has below the lowest energy that is counted, as in the 2s bands of N, O and F, is left out, so its count can be short.", "Energies are from the valence-band top, and states are counted down to −12 eV, or −17 for Ba 5p. A shell may have gaps between its marks, so its centre is a mean and needn't be a level. Weight in a distant band can pull a mark far out, and the centre too.", "The shares of the highest filled and the lowest empty state are means over any states that are degenerate with them. Those within 0.3 eV can differ, since a flatter band nearby can outweigh that state.", "The rest of the states lies in shells that aren't named, such as most elements' outer s, or in no orbital, as between the atoms. Most metals' empty p shells aren't projected on, so their neighbours' counts and shares take in part of that weight.", "The empty d shell of Ba is projected on for the shares, and not for the counts.", "The d shell of Ba is wide enough to take in part of the neighbours' states, so its weight in the filled states can be too high.", "These states are calculated without spin–orbit coupling, which would split Ba 5p.", "The remaining notes are on the crystal's structure and ground state.", "The gap in r²SCAN is typically 20 to 30% too narrow, by our tests."], "values": {"filled_shells": {"Ba 5p": {"electrons_per_atom": 6.0, "centre_eV": -10.31, "lower_mark_eV": -10.7, "upper_mark_eV": -8.8}, "C 2p": {"electrons_per_atom": 1.8, "centre_eV": -5.71, "lower_mark_eV": -9.4, "upper_mark_eV": -2.9}, "O 2p": {"electrons_per_atom": 4.9, "centre_eV": -2.54, "lower_mark_eV": -6.6, "upper_mark_eV": -0.3}, "N 2p": {"electrons_per_atom": 3.9, "centre_eV": -2.76, "lower_mark_eV": -9.2, "upper_mark_eV": -0.1}}, "shares_within_0.3_eV_of_the_valence_band_top_percent": {"N 2p": 58, "O 2p": 33, "C 2p": 3, "Ba 5d": 2, "the rest": 4}, "shares_within_0.3_eV_of_the_conduction_band_bottom_percent": {"C 2p": 49, "Ba 5d": 16, "N 2p": 15, "O 2p": 13, "the rest": 7}, "shares_of_the_highest_filled_state_percent": {"N 2p": 58, "O 2p": 36, "C 2p": 2, "Ba 5d": 1, "the rest": 3}, "shares_of_the_lowest_empty_state_percent": {"C 2p": 46, "Ba 5d": 23, "O 2p": 12, "N 2p": 11, "the rest": 9}}, "structure": {"cell": {"a": 7.101, "c": 40.674}, "sites": [["Ba", "6a", 0, 0, 0.25], ["Ba", "12c", 0, 0, 0.1498], ["C", "36f", 0.038, 0.2023, 0.4621], ["O", "36f", 0.0068, 0.2685, 0.703], ["N", "36f", 0.0391, 0.2107, 0.5385]], "relaxed_in": "r²SCAN", "starting_structure": "a calculated one from the Materials Project"}, "ground_state": {"method": "r²SCAN", "program": "our DFT code", "energy_above_hull_meV_per_atom": 0, "magnetic_order": "none"}, "notes_on_the_results": {"notes": ["The highest energy at which Ba 5p holds most of the states is −10.09 eV, and the next band begins 0.30 eV above that.", "The remaining notes are on the crystal's structure and ground state.", "An estimate puts this formula's other structure higher. It rests on a stored DFT result in our DFT code's r²SCAN+rVV10, shifted by a fit to the scale of our DFT code's r²SCAN. Only the shift depends on a structure that a learned potential relaxed."]}, "run_times": {"this_property": ["Our DFT code, r²SCAN single point with density of states, 2 runs (42 atoms, 4×4×4 k-mesh, 9×9×9 k-mesh for the density of states): 65 to 67 s each on 16 vCPUs (AMD EPYC).", "Of these, the runs added for the analysis of the shells (methods run: r²SCAN) used 18 vCPU-minutes.", "Of these, the runs added for the analysis of the band edges (methods run: r²SCAN) used 17 vCPU-minutes.", "A calculation may also rest on runs that weren't added for it."]}}